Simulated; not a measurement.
{"material": "amorphous Al₂Zr₂O₇ on monolayer MoTe₂", "family": "amorphous insulators on monolayer channels", "design": {"channel": "MoTe2", "host": "Zr", "guest": "Al", "share": 0.5, "nitrogen": 0}, "what": "one cell of amorphous Al₂Zr₂O₇", "formula": "Al20Zr20O70", "method": "Quenched from the melt with the learned potential PET-MAD, which also gave the vibrations, and relaxed with its cell in r²SCAN (our DFT code). The gap with vibrations is from one snapshot, so its difference from the gap at rest is noisy. A gap is at Γ. It passes over one filled level for every 20 anions, and up to as many empty ones that are spread over fewer than ten atoms. The optical permittivity is from r²SCAN in VASP.", "check_against_measurements": {"summary": "This method failed its check, against 20 barriers for holes by photoemission on MoS₂ and WS₂ of one or more layers. A change of insulator was 1.31 eV off (root mean square), where 0.5 was allowed and predicting no change gives 1.28. The values were 1.0 eV off, and the worst, one each of TiO₂ and ZnO, 2.5 eV. Three changes of channel on silica were 0.95 eV off, against 0.57. Six conduction edges by internal photoemission were from 0.4 eV too low to 1.4 eV too high. These figures are from before hydrogen was tethered to the anions in the melt. The channel's gap, which the barrier for electrons subtracts, is unchecked, as are the density, the permittivity and the bonds.", "properties": {}}, "caveats": ["By our own rule, a cell is partly crystallised if its cations' strongest Bragg peak is over half a perfect crystal's. Glassy ones have 0.15 to 0.4 of it, and some lie between.", "The hybrid's gaps of these glasses can miss those of real films by about 2 eV either way. Silica's is 9.9 eV against a measured 8.9 (Afanas'ev and Stesmans, 2000)."], "quench_ps": 13.8, "partly_crystallised": false, "density_g_cm3": 4.313, "optical_permittivity_zz": 3.7, "gap_ev": {"r2scan": 4.565, "hse06": 5.698, "dielectric_dependent_pbe0": 6.671, "dielectric_dependent_pbe0_with_vibrations": 6.619}, "cations": {"Al": {"anions_around": 4.65, "median_bond_angstrom": 1.808}, "Zr": {"anions_around": 6.45, "median_bond_angstrom": 2.132}}, "largest_force_left_ev_angstrom": 0.034, "structure_from_learned_potential": {"lattice_angstrom": [[11.048, 0.0, 0.0], [0.0, 11.048, 0.0], [0.0, 0.0, 11.048]], "sites_fractional": [["O", 0.0372, 0.9808, 0.4561], ["Al", 0.2296, 0.0133, 0.7905], ["O", 0.8956, 0.8276, 0.2034], ["O", 0.5778, 0.6486, 0.2206], ["Al", 0.4268, 0.1301, 0.4276], ["O", 0.4657, 0.7258, 0.406], ["Al", 0.1117, 0.4295, 0.8151], ["O", 0.2008, 0.9892, 0.9446], ["O", 0.256, 0.3526, 0.4987], ["Zr", 0.4998, 0.4904, 0.6861], ["O", 0.1923, 0.743, 0.552], ["Zr", 0.765, 0.7214, 0.6723], ["O", 0.8638, 0.4203, 0.5394], ["Zr", 0.4006, 0.3207, 0.8933], ["O", 0.1658, 0.0556, 0.1917], ["O", 0.2176, 0.3698, 0.9158], ["O", 0.4407, 0.1971, 0.5705], ["Zr", 0.309, 0.9915, 0.0863], ["Al", 0.0256, 0.0797, 0.1157], ["O", 0.0802, 0.5369, 0.0982], ["O", 0.7491, 0.301, 0.3518], ["Al", 0.47, 0.2607, 0.1579], ["Al", 0.8389, 0.9832, 0.9246], ["O", 0.6926, 0.524, 0.3655], ["Zr", 0.8918, 0.9025, 0.3692], ["O", 0.9033, 0.9032, 0.8051], ["O", 0.2657, 0.1114, 0.4504], ["O", 0.4518, 0.5044, 0.8765], ["Al", 0.2352, 0.6899, 0.0995], ["Zr", 0.7573, 0.4355, 0.2086], ["O", 0.5845, 0.0797, 0.7076], ["O", 0.705, 0.8162, 0.3316], ["Zr", 0.7296, 0.7721, 0.1338], ["O", 0.953, 0.7155, 0.6506], ["O", 0.5858, 0.715, 0.0071], ["Zr", 0.2648, 0.7222, 0.7433], ["O", 0.3369, 0.9209, 0.7093], ["Zr", 0.0501, 0.8164, 0.9326], ["O", 0.7223, 0.2155, 0.5773], ["Zr", 0.1084, 0.1302, 0.3645], ["O", 0.3424, 0.3382, 0.0932], ["Al", 0.4785, 0.7486, 0.1268], ["Zr", 0.0069, 0.6624, 0.2346], ["O", 0.3344, 0.8227, 0.1327], ["O", 0.8109, 0.2655, 0.1476], ["O", 0.9933, 0.4288, 0.9182], ["O", 0.4464, 0.7341, 0.7899], ["Zr", 0.3098, 0.6565, 0.4213], ["Zr", 0.6028, 0.0573, 0.0402], ["O", 0.0954, 0.3373, 0.6826], ["O", 0.5318, 0.2277, 0.0023], ["O", 0.4282, 0.2506, 0.3204], ["O", 0.5669, 0.3976, 0.1757], ["Al", 0.7917, 0.1653, 0.2771], ["O", 0.3801, 0.6104, 0.1058], ["O", 0.728, 0.9041, 0.0045], ["O", 0.6616, 0.8692, 0.7039], ["O", 0.322, 0.1568, 0.8018], ["O", 0.163, 0.5596, 0.736], ["O", 0.1966, 0.6631, 0.2739], ["O", 0.9779, 0.7297, 0.4034], ["O", 0.6758, 0.6719, 0.5371], ["O", 0.0947, 0.7734, 0.1062], ["Al", 0.7172, 0.4019, 0.4706], ["O", 0.9423, 0.4784, 0.2941], ["O", 0.6703, 0.0826, 0.2084], ["Al", 0.9223, 0.5492, 0.0021], ["Zr", 0.0002, 0.9286, 0.6463], ["Al", 0.6226, 0.6753, 0.3853], ["O", 0.3735, 0.4958, 0.3288], ["O", 0.098, 0.5224, 0.4983], ["O", 0.2187, 0.7131, 0.9256], ["O", 0.6458, 0.5997, 0.768], ["O", 0.8377, 0.6154, 0.1421], ["O", 0.5457, 0.3263, 0.7725], ["Al", 0.049, 0.6712, 0.5356], ["Zr", 0.7181, 0.0244, 0.5838], ["Al", 0.5771, 0.2375, 0.6468], ["Zr", 0.5006, 0.9262, 0.7753], ["O", 0.1749, 0.3045, 0.268], ["O", 0.8858, 0.0765, 0.6466], ["O", 0.834, 0.876, 0.5494], ["O", 0.0136, 0.2579, 0.4547], ["O", 0.031, 0.2263, 0.0485], ["O", 0.5636, 0.8847, 0.1709], ["O", 0.586, 0.3986, 0.5599], ["O", 0.4368, 0.0966, 0.1525], ["O", 0.3502, 0.5755, 0.5937], ["Al", 0.9887, 0.4187, 0.4322], ["Al", 0.4706, 0.5209, 0.2024], ["Al", 0.2184, 0.4655, 0.6096], ["Zr", 0.2635, 0.2143, 0.6313], ["O", 0.5324, 0.0134, 0.428], ["O", 0.1305, 0.8568, 0.7644], ["O", 0.131, 0.0765, 0.679], ["O", 0.9408, 0.087, 0.2551], ["O", 0.9707, 0.9778, 0.0119], ["O", 0.4662, 0.9683, 0.9476], ["Al", 0.5391, 0.6374, 0.8827], ["Al", 0.6195, 0.9609, 0.3078], ["O", 0.7657, 0.0407, 0.3985], ["O", 0.3306, 0.3791, 0.7091], ["Al", 0.307, 0.352, 0.3503], ["Zr", 0.9108, 0.2594, 0.6333], ["Zr", 0.861, 0.2868, 0.9671], ["Zr", 0.1522, 0.3655, 0.0883], ["O", 0.7643, 0.1216, 0.9444], ["O", 0.7917, 0.4476, 0.0151], ["O", 0.9278, 0.6859, 0.9252], ["O", 0.8476, 0.2938, 0.7876]]}, "structure_after_r2scan": {"lattice_angstrom": [[10.795, -0.293, -0.097], [-0.293, 10.991, 0.151], [-0.097, 0.151, 11.316]], "sites_fractional": [["O", 0.0336, 0.9816, 0.4606], ["Al", 0.2322, 0.0143, 0.7902], ["O", 0.8948, 0.8329, 0.2087], ["O", 0.568, 0.6424, 0.2191], ["Al", 0.4264, 0.126, 0.4294], ["O", 0.467, 0.7352, 0.397], ["Al", 0.1234, 0.4188, 0.8192], ["O", 0.1984, 0.9906, 0.9406], ["O", 0.2565, 0.3528, 0.4962], ["Zr", 0.515, 0.4986, 0.6748], ["O", 0.1975, 0.7428, 0.5582], ["Zr", 0.7572, 0.7214, 0.6633], ["O", 0.8704, 0.4212, 0.5364], ["Zr", 0.4163, 0.3152, 0.8805], ["O", 0.1606, 0.0518, 0.1946], ["O", 0.2297, 0.3561, 0.9224], ["O", 0.4458, 0.1911, 0.5687], ["Zr", 0.2958, 0.9844, 0.0897], ["Al", 0.0192, 0.0808, 0.1205], ["O", 0.0929, 0.549, 0.098], ["O", 0.752, 0.3021, 0.3499], ["Al", 0.4692, 0.2593, 0.1624], ["Al", 0.8328, 0.9871, 0.9235], ["O", 0.702, 0.5264, 0.3634], ["Zr", 0.8867, 0.9, 0.3717], ["O", 0.8989, 0.9114, 0.8071], ["O", 0.2624, 0.1101, 0.4513], ["O", 0.4565, 0.4994, 0.8678], ["Al", 0.2216, 0.6835, 0.0814], ["Zr", 0.7607, 0.4359, 0.2066], ["O", 0.5916, 0.0813, 0.7091], ["O", 0.7009, 0.8108, 0.3343], ["Zr", 0.7258, 0.7691, 0.1379], ["O", 0.9499, 0.7157, 0.6458], ["O", 0.5804, 0.7115, 0.0097], ["Zr", 0.2593, 0.7267, 0.745], ["O", 0.3398, 0.9249, 0.7147], ["Zr", 0.0444, 0.8277, 0.9292], ["O", 0.7249, 0.2179, 0.5721], ["Zr", 0.1046, 0.1351, 0.3633], ["O", 0.35, 0.364, 0.1237], ["Al", 0.4703, 0.7413, 0.1254], ["Zr", 0.0079, 0.6706, 0.2395], ["O", 0.3287, 0.8154, 0.1256], ["O", 0.8115, 0.2663, 0.1494], ["O", 0.0097, 0.4334, 0.9264], ["O", 0.4439, 0.7362, 0.7959], ["Zr", 0.3103, 0.6562, 0.423], ["Zr", 0.5997, 0.0555, 0.0478], ["O", 0.1046, 0.3353, 0.6841], ["O", 0.5259, 0.2317, 0.0083], ["O", 0.4293, 0.2485, 0.3234], ["O", 0.5726, 0.3984, 0.1778], ["Al", 0.7897, 0.1666, 0.2797], ["O", 0.3649, 0.6053, 0.0979], ["O", 0.7232, 0.905, 0.0097], ["O", 0.6537, 0.8669, 0.6944], ["O", 0.3302, 0.1569, 0.796], ["O", 0.1769, 0.5516, 0.7387], ["O", 0.1895, 0.673, 0.287], ["O", 0.9723, 0.7295, 0.4062], ["O", 0.6466, 0.6476, 0.5448], ["O", 0.091, 0.7793, 0.1008], ["Al", 0.7202, 0.3996, 0.4659], ["O", 0.9512, 0.4826, 0.2935], ["O", 0.6604, 0.0831, 0.2153], ["Al", 0.9316, 0.554, 0.0004], ["Zr", 0.9962, 0.9317, 0.6445], ["Al", 0.6154, 0.6639, 0.3829], ["O", 0.3727, 0.5001, 0.3275], ["O", 0.1037, 0.5252, 0.5025], ["O", 0.2075, 0.7168, 0.92], ["O", 0.6512, 0.6093, 0.7759], ["O", 0.8396, 0.618, 0.1378], ["O", 0.5632, 0.3292, 0.7685], ["Al", 0.0479, 0.672, 0.5353], ["Zr", 0.7098, 0.0229, 0.5769], ["Al", 0.5835, 0.2399, 0.6462], ["Zr", 0.5052, 0.9279, 0.7832], ["O", 0.1708, 0.3028, 0.2688], ["O", 0.8836, 0.0761, 0.6392], ["O", 0.8238, 0.8731, 0.5483], ["O", 0.0129, 0.2576, 0.456], ["O", 0.0325, 0.2301, 0.0554], ["O", 0.5598, 0.881, 0.1716], ["O", 0.5893, 0.3955, 0.5567], ["O", 0.4266, 0.0953, 0.1536], ["O", 0.3619, 0.5733, 0.5866], ["Al", 0.9939, 0.4193, 0.4301], ["Al", 0.4523, 0.505, 0.1882], ["Al", 0.2251, 0.4631, 0.6106], ["Zr", 0.2687, 0.2133, 0.6256], ["O", 0.5284, 0.0084, 0.429], ["O", 0.1265, 0.8608, 0.7623], ["O", 0.1328, 0.0769, 0.6774], ["O", 0.9367, 0.088, 0.2566], ["O", 0.9662, 0.9839, 0.0123], ["O", 0.4647, 0.97, 0.95], ["Al", 0.538, 0.638, 0.8834], ["Al", 0.6109, 0.9526, 0.3109], ["O", 0.7641, 0.0391, 0.3983], ["O", 0.3433, 0.3765, 0.7015], ["Al", 0.3098, 0.3512, 0.351], ["Zr", 0.915, 0.2601, 0.6336], ["Zr", 0.8635, 0.2889, 0.9706], ["Zr", 0.1603, 0.3741, 0.0894], ["O", 0.7575, 0.1231, 0.9472], ["O", 0.7991, 0.4474, 0.0134], ["O", 0.926, 0.6873, 0.9182], ["O", 0.8712, 0.2829, 0.7929]]}, "run_times": ["r²SCAN and HSE06 on the channel in our DFT code, 2 runs (3 to 12 atoms): 17 to 235 s each on 16 vCPUs (AMD EPYC, Intel Xeon).", "melt, quench and vibrations of the glass with PET-MAD, 6 runs (110 atoms): 1,083 to 4,447 s each on 4 vCPUs (AMD EPYC, Intel Xeon).", "r²SCAN relaxation of the glass in our DFT code, 6 runs (110 atoms): 102 to 348 s each on 16 vCPUs (AMD EPYC, Intel Xeon).", "levels of the glass in our DFT code, once with HSE06 and twice with dielectric-dependent PBE0, 6 runs (110 atoms): 188 to 1,112 s each on 16 vCPUs (AMD EPYC, Intel Xeon).", "melt and quench of the film with PET-MAD, 16 runs (166 atoms): 1,392 to 5,990 s each on 4 vCPUs (AMD EPYC, Intel Xeon).", "relaxation of the sheet on the film with PET-MAD and D3, 16 runs (202 atoms): 452 to 1,607 s each on 4 vCPUs (AMD EPYC).", "r²SCAN+rVV10 relaxation of the stack in our DFT code, 16 runs (202 atoms): 108 to 509 s each on 16 vCPUs (AMD EPYC, Intel Xeon)."]}